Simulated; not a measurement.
{"formula": "HgTe", "space_group": "F-43m", "property": "relaxed structure and ground state", "method": {"name": "PBE", "program": "dft", "in_general": "The crystal is relaxed with density functional theory in a plane-wave PAW code, using PBE, a GGA functional, with spin. DFT starts from a learned potential's guess (PET-MAD or PET-OMat) where that lies near the starting structure, and from the starting structure too where the guess goes far. A few collinear magnetic orders are tried wherever a moment survives, and the relaxation keeps the starting symmetry unless such an order lowers it. All this is at 0 K, for perfectly ordered crystals, without zero-point energy, spin–orbit coupling, a Hubbard U or long-range dispersion forces."}, "structure": {"cell": {"a": 6.65}, "sites": [["Hg", "4a", 0, 0, 0], ["Te", "4c", 0.25, 0.25, 0.25]], "relaxed_in": "PBE", "starting_structure": "a measured one from the Crystallography Open Database", "before_relaxation": {"space_group": "F-43m", "cell": {"a": 6.46}, "sites": [["Hg", "4a", 0, 0, 0], ["Te", "4c", 0.25, 0.25, 0.25]]}}, "values": {"volume_Å3_per_atom": 36.76, "density_g_per_cm3": 7.41, "formation_energy_eV_per_atom": -0.168, "band_gap_eV": 0.0, "magnetic_order": "none"}, "measured": ["Measured at an unlisted temperature: a = 6.460 Å (Delves and Lewis, Journal of Physics and Chemistry of Solids 24, 549, 1963; COD 1537778). The relaxed volume is 9.1% larger."], "notes_on_the_results": {"notes": ["Relaxed HgTe: space group F-43m, 2 atoms in the primitive cell, 36.76 Å³ per atom, 7.41 g/cm³", "Neighbours: Hg has 4 Te at 2.88 Å [HgTe₄ tetrahedron]. Te has 4 Hg at 2.88 Å.", "Formation energy: −0.168 eV per atom, from bcc Hg (space group Im-3m; PBE puts this form 12 meV per atom lower than α-Hg) and trigonal Te (space group P3_121).", "Magnetism: no moments. No lower state came from starting with parallel spins.", "Band gap (PBE): none, or under 0.05 eV, as the valence and conduction bands touch or nearly do. The density of states at the Fermi level, averaged over about 0.1 eV, is under 0.02 per eV per atom."]}, "run_times": {"this_calculation": ["PBE single point, 4 runs (2 atoms): from 2 s (5×5×5 k-mesh, spin-polarised) to 5 s (9×9×9 k-mesh, spin-polarised, light settings) on 4 vCPUs (Intel Xeon), summing to 11 s.", "PBE relaxation, 2 runs (2 atoms): 8 s (14×14×14 k-mesh, 2 steps) and 26 s (11×11×11 k-mesh, 5 steps) on 4 vCPUs (Intel Xeon).", "PBE single point with band energies, 3 runs (2 atoms, 9×9×9 k-mesh): from 2 s (bands at 2 k-points) to 15 s (bands at 332 k-points) on 4 vCPUs (Intel Xeon), summing to 21 s.", "Together these used 4.4 vCPU-minutes."]}}